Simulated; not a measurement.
{"formula": "SrOs2P2", "space_group": "I4/mmm", "property": "shifts of the vibrations at Γ with pressure", "method": {"name": "harmonic modes at Γ, from force constants by perturbation theory in r²SCAN, in cells with 2% less and more volume, with the shape and atoms relaxed", "program": "The DFT code, with our own scripts for the modes and their slopes", "known_error": "In our only test on a metal, Sb, the slope was nearly twice the measured one, while in 14 insulators without moments, half of 62 measured slopes, all under 10 cm⁻¹ per GPa, were met within 0.4."}, "notes": ["A Grüneisen parameter is −d ln ν/d ln V, and a slope is that times the frequency over the bulk modulus, both at zero pressure and 0 K.", "In our tests, two codes' Grüneisen parameters differed by up to 0.15 for lines above 170 cm⁻¹, and mostly by up to 0.4 for those from 90 to 150, and none under 90 was compared. For a line near 90 cm⁻¹ that pressure softens fast, they were −5.9 and −4.4.", "In our tests on 20 non-magnetic metals in r²SCAN, 1.5 times the k-points along each axis changed the highest line's Grüneisen parameter by 3% or less in 18, and by 10 and 14% in the other two.", "The k-points can move a metal's low modes far: in our tests a denser mesh raised one by half in one metal, and made a large imaginary one real in another.", "The values leave out spin–orbit coupling."], "caution": "Some of these results are doubtful; see the notes after them.", "structure": {"cell": {"a": 4.055, "c": 11.374}, "sites": [["Sr", "2a", 0, 0, 0], ["Os", "4d", 0, 0.5, 0.25], ["P", "4e", 0, 0, 0.3503]], "relaxed_in": "r²SCAN", "starting_structure": "a calculated one from the Materials Project"}, "values": {"highest_mode_slope_cm-1_per_GPa": 3.6, "highest_mode_gruneisen_parameter": 0.76, "least_gruneisen_parameter_of_modes_from_50_cm-1": 0.4, "modes": [{"frequency_cm-1": 84, "symmetry": "Eu", "allowed_in": "infrared", "gruneisen_parameter": 4.4, "slope_cm-1_per_GPa": 4.3, "kinetic_energy_and_motion": "Sr 83%, Os 15%"}, {"frequency_cm-1": 124, "symmetry": "A2u", "allowed_in": "infrared", "gruneisen_parameter": 4.0, "slope_cm-1_per_GPa": 5.8, "kinetic_energy_and_motion": "Sr 83%"}, {"frequency_cm-1": 132, "symmetry": "B1g", "allowed_in": "Raman", "gruneisen_parameter": 0.4, "slope_cm-1_per_GPa": 0.7, "kinetic_energy_and_motion": "Os 100%"}, {"frequency_cm-1": 163, "symmetry": "Eg", "allowed_in": "Raman", "gruneisen_parameter": 0.8, "slope_cm-1_per_GPa": 1.5, "kinetic_energy_and_motion": "Os 88%"}, {"frequency_cm-1": 333, "symmetry": "A2u", "allowed_in": "infrared", "gruneisen_parameter": 0.48, "slope_cm-1_per_GPa": 1.9, "kinetic_energy_and_motion": "P 86%; stretches Os–P"}, {"frequency_cm-1": 345, "symmetry": "Eu", "allowed_in": "infrared", "gruneisen_parameter": 0.76, "slope_cm-1_per_GPa": 3.0, "kinetic_energy_and_motion": "P 87%; stretches Os–P"}, {"frequency_cm-1": 370, "symmetry": "Eg", "allowed_in": "Raman", "gruneisen_parameter": 0.76, "slope_cm-1_per_GPa": 3.3, "kinetic_energy_and_motion": "P 88%; stretches Os–P"}, {"frequency_cm-1": 406, "symmetry": "A1g", "allowed_in": "Raman", "gruneisen_parameter": 0.76, "slope_cm-1_per_GPa": 3.6, "kinetic_energy_and_motion": "P 100%; stretches Os–P"}], "bulk_modulus_GPa": 86, "percent_change_of_axes_for_1_percent_of_volume": {"a": 0.1, "c": 0.8}}, "ground_state": {"method": "r²SCAN", "program": "dft", "energy_above_hull_meV_per_atom": 0, "magnetic_order": "none"}, "notes_on_the_results": {"notes": ["If it's really a metal, free electrons largely hide the infrared lines.", "A separate calculation of its harmonic spectrum, by frozen waves, found no imaginary mode at its own wavevectors."]}, "run_times": {"this_property": ["r²SCAN relaxation in a fixed cell, 5 runs (5 atoms, 864 k-points): from 12 s (1 step) to 17 s (3 steps) on 4 vCPUs (Intel Xeon), summing to 76 s.", "r²SCAN DFPT Γ-point phonons with their ground state, 3 runs (5 atoms, 864 k-points): 67 s to 1.9 min each on 16 vCPUs (Intel Xeon), summing to 4.8 min.", "Together these used 81 vCPU-minutes."]}}